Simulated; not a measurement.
{"formula": "Y3Mn2Sn7", "space_group": "Cmmm", "property": "relaxed structure and formation energy", "method": {"name": "r²SCAN", "program": "dft", "known_error": "On magnetic metals in our tests, it missed measured formation enthalpies by 0.08 eV per atom and volumes by 2% on average. Its competing phases and elements may have used any of our builds. Put on one zero, their energies agreed within 0.13 meV per atom in nine of ten, but about one magnetic run in fifty ended in another state."}, "notes": ["A learned potential took the relaxation's first steps, and DFT finished it. No distortion of lower symmetry was looked for, except any that an order of spins or orbitals brings, so the crystal may be unstable against one.", "The values with spin–orbit coupling rest on a further run, with no atom moved and the spins started along c. All the others leave it out.", "The hull is built from a list of measured and predicted phases of these elements, in the same method. Most of those were relaxed by a learned potential and then loosely by DFT, which in a few left the potential's cell as it was.", "In our tests the cohesive energies of 22 transition metals missed by 0.4 eV per atom on average, and a compound carries its elements' errors in proportion.", "The states at the Fermi level are averaged over about 0.1 eV.", "A label such as Y1 counts that element's sites, in the structure's order.", "Our list of phases has no other structure of this formula, so none was compared.", "r²SCAN puts grey tin, the reference for Sn, about 0.1 eV per atom too far below white tin, the metal (against the real difference in Mehl et al., arXiv:2010.07168). So a metal's formation energy can be about 0.1 eV too high for each Sn atom, as our fit to measured intermetallics also finds, with a wide scatter. That changes its energy above the hull only where elemental Sn is a competing phase.", "r²SCAN can give a metal moments that are too large, or that the real one lacks, and can choose the wrong order."], "structure": {"cell": {"a": 4.806, "b": 27.776, "c": 4.454}, "sites": [["Y", "2a", 0, 0, 0], ["Y", "4j", 0, 0.3158, 0.5], ["Mn", "4i", 0, 0.1301, 0], ["Sn", "2c", 0.5, 0, 0.5], ["Sn", "4i", 0, 0.2222, 0], ["Sn", "4i", 0, 0.4091, 0], ["Sn", "4j", 0, 0.0833, 0.5]], "relaxed_in": "r²SCAN", "before_relaxation": {"source": "a guess, made by putting other elements into a known structure and scaling its cell", "space_group": "Cmmm", "cell": {"a": 4.588, "b": 27.59, "c": 4.598}, "sites": [["Y", "2a", 0, 0, 0], ["Y", "4j", 0, 0.3155, 0.5], ["Mn", "4i", 0, 0.1283, 0], ["Sn", "2c", 0.5, 0, 0.5], ["Sn", "4i", 0, 0.2178, 0], ["Sn", "4i", 0, 0.4093, 0], ["Sn", "4j", 0, 0.0905, 0.5]]}}, "values": {"formation_energy_eV_per_atom": -0.348, "energy_above_hull_meV_per_atom": 147, "cohesive_energy_eV_per_atom": 3.82, "band_gap_eV": 0.0, "states_at_fermi_level_per_eV_per_atom": 0.55, "unenhanced_sommerfeld_coefficient_mJ_per_K2_per_mol_of_atoms": 1.3, "density_g_per_cm3": 6.75, "volume_Å3_per_atom": 24.77, "magnetic_order": "antiferromagnetic", "kind_of_order_is_decided_in_this_method": true, "net_moment_μB_per_formula_unit": 0.0, "formation_energy_with_spin_orbit_eV_per_atom": -0.348, "band_gap_with_spin_orbit_eV": 0.0, "states_at_fermi_level_with_spin_orbit_per_eV_per_atom": 0.55, "dimensions_of_bonding": 3, "is_polar": false, "nearest_neighbours_Å": {"Mn–Sn": 2.56, "Y–Sn": 3.21}, "neighbours": {"Y1": "12 Sn (4 at 3.21, 4 at 3.28 and 4 at 3.49 Å)", "Y2": "10 Sn (4 at 3.42, 4 at 3.44 and 2 at 3.69 Å) and 4 Mn at 3.60 Å", "Mn": "5 Sn (1 at 2.56, 2 at 2.58 and 2 at 2.64 Å) and 5 Y (4 at 3.60 and 1 at 3.61 Å)", "Sn1": "4 Y at 3.28 Å and 8 Sn (4 at 3.34 and 4 at 3.37 Å) [cuboctahedron]", "Sn2": "1 Mn at 2.56 Å, 2 Sn at 2.86 Å and 6 Y (2 at 3.42 and 4 at 3.44 Å)", "Sn3": "2 Mn at 2.64 Å (131° apart), 6 Sn (4 at 3.28 and 2 at 3.37 Å) and 4 Y (2 at 3.42 and 2 at 3.49 Å) [distorted cuboctahedron]", "Sn4": "2 Mn at 2.58 Å (119° apart), 4 Y (2 at 3.21 and 2 at 3.69 Å) and 6 Sn (4 at 3.28 and 2 at 3.34 Å) [distorted cuboctahedron]"}, "lowest_mixture_of_other_formulas": [{"formula": "YSn2", "space_group": "Cmcm", "share_of_atoms": 0.625, "formation_energy_eV_per_atom": -0.639, "structure_is_from": "the Materials Project"}, {"formula": "Mn3Sn2", "space_group": "Pnma", "share_of_atoms": 0.208, "formation_energy_eV_per_atom": -0.062, "structure_is_from": "the Materials Project"}, {"formula": "YMnSn2", "space_group": "Pbam", "share_of_atoms": 0.167, "formation_energy_eV_per_atom": -0.497, "structure_is_from": "the Materials Project"}], "energy_above_that_mixture_meV_per_atom": 147}, "notes_on_the_results": {"notes": ["The formation energy is relative to hcp Y (ferromagnetic in r²SCAN, unlike the real metal; the moments lower that metal by about 40 meV per Y atom), antiferromagnetic δ-Mn (lower in r²SCAN than its usual form) and grey Sn."]}, "run_times": {"relaxation_and_ground_state": ["The learned potential PET-OMat, first guess at the structure, which DFT may not use (12 atoms): 11 s on 4 vCPUs (AMD EPYC).", "r²SCAN single point, 4 runs (12 atoms, spin-polarised): from 15 s (30 k-points) to 33 s (120 k-points, light settings) on 4 vCPUs (AMD EPYC), summing to 96 s.", "r²SCAN single point, 15 runs (spin-polarised): from 12 s (12 atoms, 160 k-points, light settings) to 51 s (24 atoms, 140 k-points) on 16 vCPUs (AMD EPYC), summing to 6.1 min.", "r²SCAN relaxation, 2 runs (spin-polarised): 33 s (12 atoms, 128 k-points, 7 steps) and 55 s (24 atoms, 70 k-points, 6 steps) on 16 vCPUs (AMD EPYC).", "r²SCAN single point with band energies (24 atoms, 140 k-points, bands at 146 k-points, spin-polarised): 2.4 min on 16 vCPUs (AMD EPYC).", "r²SCAN single point with density of states (24 atoms, 30 k-points, 240-point k-mesh for the density of states, spin-polarised): 51 s on 16 vCPUs (AMD EPYC).", "r²SCAN+SOC single point with density of states (24 atoms, 30 k-points, 240-point k-mesh for the density of states): 3.1 min on 16 vCPUs (AMD EPYC).", "Together these used 3.8 vCPU-hours."]}}